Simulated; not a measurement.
{"series": "Core levels after a step on α-cristobalite SiO₂(101) with 4.9 single silanols per nm²: first SiMe₂(NMe₂)₂ binds at O–H and loses NMe₂ as HNMe₂; and in this step an H atom takes the grafted group's L, as HL", "what_changes": "which ligand L reacts", "about": "These values are gathered from the members' own records, and the series may have further members that aren't given here. A pair of members is compared in the methods that have both. The methods disagree on it if two put it in opposite orders, each by more than any stated margin, and it's otherwise too close to tell if one is within that margin. Signs are counted likewise. A percentage is null where the mean size is within the margin. Agreement between methods doesn't show that they're right.", "quantities": [{"quantity": "Si 2p3/2 binding energy from the clean face's vacuum level, in eV", "methods_and_checks": ["Plane-wave PAW DFT in VASP 6.6.1, as the difference of total energies with and without a core hole, corrected on a surface for the hole's periodic images. Each functional takes the same structure, which r²SCAN+rVV10 in our DFT code relaxed, mostly from a learned potential's proposal. Each element's binding energies are tied to one measured line, so the functionals' agreement on their size shows little, and it's their changes between members that test them. The runs have a frozen core, and on our test molecules r²SCAN's 2p shifts of Al, Si, P and S were on average 6 to 7% larger than all-electron PySCF's, by up to 0.6 eV, and some metals' were off by as large a share or more. A small shift whose initial- and final-state parts nearly cancel can be off by a larger one. A member with unlike atoms of an element gives the sort that its note names. Unless the quantity names an element, that atom can be of another element from one member to the next, as the one that binds comes first. Outside metals each face has its own zero, its vacuum level, so a change of binding energy between faces includes that of their potentials, and spectra wouldn't show it as it stands. Members can differ in their site and coverage, and their own records have the known errors."], "members": [{"member": "Me", "note": "2p3/2 of Si in C3H9NSi, bonded to N and C, and to O of the surface; its sort is unchecked against measurements", "r²SCAN": 107.01, "HSE06": 107.1, "PBEsol": 106.93}, {"member": "NMe₂", "note": "2p3/2 of Si in C2H6Si, bonded to 2 C, and to O of the surface; its sort is unchecked against measurements", "r²SCAN": 106.98, "HSE06": 107.03, "PBEsol": 106.95}], "agreement": {"margin": 0.1, "all methods": {"on_each_member's_sign": {"agree": 2, "disagree": 0}, "on_each_pair's_order": {"agree": 0, "disagree": 0, "too_close_to_tell": 1}}, "HSE06 against r²SCAN": {"on_each_member's_sign": {"agree": 2, "disagree": 0}, "on_each_pair's_order": {"agree": 0, "disagree": 0, "too_close_to_tell": 1}, "mean_difference": 0.07, "mean_absolute_difference_as_percent_of_the_mean_size": 0.1, "mean_absolute_difference_in_changes_between_members_as_percent_of_their_mean_size": null}, "PBEsol against r²SCAN": {"on_each_member's_sign": {"agree": 2, "disagree": 0}, "on_each_pair's_order": {"agree": 0, "disagree": 0, "too_close_to_tell": 1}, "mean_difference": -0.055, "mean_absolute_difference_as_percent_of_the_mean_size": 0.1, "mean_absolute_difference_in_changes_between_members_as_percent_of_their_mean_size": null}}}, {"quantity": "C 1s binding energy from the clean face's vacuum level, in eV", "methods_and_checks": ["Plane-wave PAW DFT in VASP 6.6.1, as the difference of total energies with and without a core hole, corrected on a surface for the hole's periodic images. Each functional takes the same structure, which r²SCAN+rVV10 in our DFT code relaxed, mostly from a learned potential's proposal. Each element's binding energies are tied to one measured line, so the functionals' agreement on their size shows little, and it's their changes between members that test them. The runs have a frozen core, and on our test molecules r²SCAN's 2p shifts of Al, Si, P and S were on average 6 to 7% larger than all-electron PySCF's, by up to 0.6 eV, and some metals' were off by as large a share or more. A small shift whose initial- and final-state parts nearly cancel can be off by a larger one. A member with unlike atoms of an element gives the sort that its note names. Unless the quantity names an element, that atom can be of another element from one member to the next, as the one that binds comes first. Outside metals each face has its own zero, its vacuum level, so a change of binding energy between faces includes that of their potentials, and spectra wouldn't show it as it stands. Members can differ in their site and coverage, and their own records have the known errors."], "members": [{"member": "Me", "note": "1s of C in C3H9NSi, bonded to 3 H and N; its sort is unchecked against measurements", "r²SCAN": 291.21, "HSE06": 291.24, "PBEsol": 291.17}, {"member": "NMe₂", "note": "1s of C in C2H6Si, bonded to 3 H and Si; its sort is unchecked against measurements", "r²SCAN": 290.0, "HSE06": 290.03, "PBEsol": 290.06}], "agreement": {"margin": 0.1, "all methods": {"on_each_member's_sign": {"agree": 2, "disagree": 0}, "on_each_pair's_order": {"agree": 1, "disagree": 0}}, "HSE06 against r²SCAN": {"on_each_member's_sign": {"agree": 2, "disagree": 0}, "on_each_pair's_order": {"agree": 1, "disagree": 0}, "mean_difference": 0.03, "mean_absolute_difference_as_percent_of_the_mean_size": 0.0, "mean_absolute_difference_in_changes_between_members_as_percent_of_their_mean_size": 0.0}, "PBEsol against r²SCAN": {"on_each_member's_sign": {"agree": 2, "disagree": 0}, "on_each_pair's_order": {"agree": 1, "disagree": 0}, "mean_difference": 0.01, "mean_absolute_difference_as_percent_of_the_mean_size": 0.0, "mean_absolute_difference_in_changes_between_members_as_percent_of_their_mean_size": 8.3}}}, {"quantity": "shift from the substrate's own line, of a surface atom that the species has changed, in eV", "methods_and_checks": ["Plane-wave PAW DFT in VASP 6.6.1, as the difference of total energies with and without a core hole, corrected on a surface for the hole's periodic images. Each functional takes the same structure, which r²SCAN+rVV10 in our DFT code relaxed, mostly from a learned potential's proposal. Each element's binding energies are tied to one measured line, so the functionals' agreement on their size shows little, and it's their changes between members that test them. The runs have a frozen core, and on our test molecules r²SCAN's 2p shifts of Al, Si, P and S were on average 6 to 7% larger than all-electron PySCF's, by up to 0.6 eV, and some metals' were off by as large a share or more. A small shift whose initial- and final-state parts nearly cancel can be off by a larger one. A member with unlike atoms of an element gives the sort that its note names. Unless the quantity names an element, that atom can be of another element from one member to the next, as the one that binds comes first. Outside metals each face has its own zero, its vacuum level, so a change of binding energy between faces includes that of their potentials, and spectra wouldn't show it as it stands. Members can differ in their site and coverage, and their own records have the known errors."], "members": [{"member": "Me", "note": "1s of surface O bonded to Si, and to Si of the species; its sort is unchecked against measurements", "r²SCAN": -0.3, "HSE06": -0.32, "PBEsol": -0.27}, {"member": "NMe₂", "note": "1s of surface O bonded to Si, and to Si of the species; its sort is unchecked against measurements", "r²SCAN": -0.27, "HSE06": -0.3, "PBEsol": -0.21}], "agreement": {"margin": 0.1, "all methods": {"on_each_member's_sign": {"agree": 2, "disagree": 0}, "on_each_pair's_order": {"agree": 0, "disagree": 0, "too_close_to_tell": 1}}, "HSE06 against r²SCAN": {"on_each_member's_sign": {"agree": 2, "disagree": 0}, "on_each_pair's_order": {"agree": 0, "disagree": 0, "too_close_to_tell": 1}, "mean_difference": -0.025, "mean_absolute_difference_as_percent_of_the_mean_size": 8.8, "mean_absolute_difference_in_changes_between_members_as_percent_of_their_mean_size": null}, "PBEsol against r²SCAN": {"on_each_member's_sign": {"agree": 2, "disagree": 0}, "on_each_pair's_order": {"agree": 0, "disagree": 0, "too_close_to_tell": 1}, "mean_difference": 0.045, "mean_absolute_difference_as_percent_of_the_mean_size": 15.8, "mean_absolute_difference_in_changes_between_members_as_percent_of_their_mean_size": null}}}]}